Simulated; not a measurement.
{"material": "amorphous SiO₂/largely crystalline HfO₂ with an oxide layer of 75% Li and 25% Sr", "family": "dipole layers between amorphous silica and largely crystalline hafnia", "design": {"dopant": "Sr", "codopant": "Li", "share": 75}, "added_cations_1e14_per_cm2": {"Li": 5.44, "Sr": 1.81}, "method": "Learned potentials made this structure. NEP89 quenched the two films, and PET-MAD relaxed them, and then, with every mass set to 25 u, melted the middle of the stack at 5000 K, held it at 3200 K for 4.5 ps, cooled it to 1400 K in 9 ps and then to 100 K, and relaxed it. r²SCAN at 500 eV (PAW, Γ point, dipole correction) then relaxed it for up to 12 steps, towards 0.12 eV/Å. Atoms tagged 0 stayed where the potentials put them, and those tagged 2 moved as one body. The undoped stacks' and crystalline oxides' values were calculated beforehand in the DFT code, with the same PAW files. A threshold shift is the vacuum step of a blank, which is the same stack with a layer of HfO₂, less this stack's.", "check_against_measurements": "This method missed its check: for six elements, differences between mean shifts were 0.32 V off, where 0.25 was allowed and predicting no change gives 0.44. That supports a large change's direction, and not its size. The other quantities are unchecked. No measured shift was compared for Li. Measured with Sr alone, in other stacks: the most negative of five caps of unknown dose (Kirsch et al., Applied Physics Letters, 2008), whose shifts were 0.25 to 0.6 V in size (Sivasubramani et al., VLSI Symposium 2007).", "limits": "There is no silicon channel, gate metal or fixed charge, and the layer was put at the interface by hand. The potentials have no explicit long-range electrostatics. PET-MAD's energies favour large dipoles more than r²SCAN's do, so it probably exaggerates differences between layers. The slab's free faces can set its gap. The melt's height is fixed by an assumed volume for each oxide, which the added thickness mostly repeats.", "note": "This is one small glass. Its step scatters from glass to glass by 0.6 to 1.2 V, depending on the layer, so only the mean of many is a prediction. A state's shares are as the DFT code divides it among the atoms, and another division would give other shares.", "zero_of_the_shifts": "The blank only adds HfO₂ to HfO₂, which should shift nothing, yet its vacuum step lies 0.26 ± 0.05 V from that of the stack with no layer, for an unknown cause. So the zero of these shifts is unsure by about that much, and those from the blank were mostly more negative than the measured ones.", "threshold_shift_of_all_cells_V": {"mean": -1.035, "standard_error": 0.076, "cells": 128, "mean_from_the_stack_with_no_layer": -0.77}, "r2SCAN": {"vacuum_step_hafnia_less_silica_eV": -0.927, "slab_gap_eV": 3.987, "highest_filled_state_shares": {"O": 0.95, "Si": 0.02, "Hf": 0.02, "Li": 0.01, "Sr": 0.0}, "lowest_empty_state_shares": {"O": 0.39, "Si": 0.0, "Hf": 0.61, "Li": 0.0, "Sr": 0.0}, "threshold_shift_V": -0.598, "largest_force_left_eV_per_angstrom": 0.108, "dopants": {"Li": {"effective_coordination_number": 3.09, "oxygen_bond_angstrom": 1.906, "share_of_its_oxygens_on_Si": 0.64, "share_of_its_oxygens_on_Hf": 0.5}, "Sr": {"effective_coordination_number": 5.42, "oxygen_bond_angstrom": 2.525, "share_of_its_oxygens_on_Si": 0.55, "share_of_its_oxygens_on_Hf": 0.64}}, "Si_O_Si_bridges": 42, "oxygens_on_one_Si": 12, "O_O_bonds": 0}, "structure_from_the_learned_potentials": {"cell_angstrom": [10.5, 10.5, 28.0], "elements": "O Si Si O O O Si O O O O Si O Si Si O Si Si O O O Si Si O O O O O O O O O Si O O O Si Si O O O Si O O O O Si O Si O Si O O O O Si O O Si Si O O Si Si O O Si O Si O O O Hf O O Hf O O Hf O O O Hf Hf Hf O O Hf O O Hf O O Hf O O O Hf O O O O O O Hf Hf O O O O O O O O O O O Hf Hf O O O O O O Hf Hf O O Hf O O Hf Hf Hf O O O O Hf O Hf Hf Hf Li O Sr Li O Li Li Li O O Sr O Li", "tags": "1101111001111010111110111011011110010100000000110000011001111100100100001221221122211221221112221111111221112112122212211121221222112222211112211111111111111", "positions_angstrom": [[1.37, 2.315, 9.571], [1.718, 8.017, 9.41], [0.545, 3.571, 8.888], [0.745, 2.787, 12.056], [0.016, 4.453, 10.119], [0.061, 1.145, 14.878], [5.129, 1.964, 11.884], [4.433, 6.752, 5.301], [5.133, 9.379, 5.797], [8.661, 9.215, 10.403], [4.858, 5.519, 9.541], [10.381, 4.204, 11.745], [9.014, 7.41, 12.231], [8.955, 9.348, 6.937], [5.383, 9.654, 12.053], [5.259, 4.156, 5.357], [5.976, 8.06, 14.595], [9.341, 7.778, 10.73], [4.395, 7.775, 15.029], [5.071, 1.581, 10.287], [8.808, 3.873, 12.014], [8.358, 6.497, 8.191], [2.341, 9.394, 11.783], [6.842, 5.536, 12.45], [6.243, 3.078, 12.264], [4.256, 7.725, 7.738], [0.378, 7.801, 10.254], [1.752, 8.169, 12.622], [6.817, 6.023, 8.115], [6.065, 8.468, 12.949], [8.649, 6.651, 9.767], [5.832, 0.614, 12.617], [5.89, 0.418, 9.505], [9.848, 2.943, 7.913], [9.446, 10.3, 8.151], [3.698, 2.23, 12.489], [4.066, 5.213, 5.735], [0.825, 1.569, 10.94], [5.896, 3.523, 7.767], [5.955, 1.586, 5.842], [10.474, 4.151, 5.624], [6.244, 3.152, 6.221], [1.408, 8.662, 7.974], [2.59, 8.597, 5.734], [10.284, 9.016, 6.012], [8.441, 7.936, 7.511], [7.252, 4.222, 11.662], [9.841, 1.068, 10.514], [6.064, 0.06, 6.455], [7.864, 3.404, 6.035], [1.165, 8.214, 6.441], [2.559, 4.74, 5.287], [1.379, 4.453, 7.79], [7.447, 0.829, 9.512], [1.575, 0.323, 11.622], [1.242, 4.994, 6.239], [0.971, 6.608, 6.27], [2.486, 6.585, 9.31], [1.035, 10.5, 15.436], [8.889, 0.121, 9.641], [5.71, 9.56, 10.465], [7.045, 4.181, 10.039], [9.262, 3.897, 6.699], [3.867, 6.323, 8.528], [2.673, 9.005, 10.23], [5.434, 0.229, 7.955], [4.122, 8.143, 6.14], [0.563, 5.344, 12.587], [6.134, 4.733, 8.828], [9.126, 5.378, 7.341], [7.634, 10.082, 6.298], [3.843, 5.244, 7.334], [2.494, 3.391, 13.834], [5.574, 7.707, 20.896], [5.573, 10.43, 20.703], [0.056, 2.583, 16.413], [9.074, 7.706, 20.895], [7.326, 5.22, 22.657], [0.495, 7.702, 17.31], [7.416, 3.867, 18.937], [9.076, 10.43, 20.703], [0.323, 2.78, 22.708], [9.074, 3.927, 22.284], [9.102, 5.1, 18.423], [7.356, 2.509, 17.455], [3.823, 5.221, 22.658], [9.072, 2.456, 20.895], [3.824, 7.405, 17.136], [3.823, 8.029, 22.71], [7.323, 2.779, 22.713], [9.139, 0.008, 18.614], [1.041, 3.688, 15.193], [9.116, 6.781, 17.062], [9.075, 9.176, 22.286], [0.324, 8.028, 22.709], [0.325, 10.471, 22.66], [7.643, 9.221, 18.212], [2.095, 4.973, 18.583], [6.543, 9.164, 15.602], [3.819, 2.832, 15.149], [7.303, 6.392, 18.893], [5.196, 8.654, 17.866], [2.432, 8.793, 17.601], [0.323, 5.221, 22.658], [2.074, 3.926, 22.284], [7.158, 7.614, 17.109], [3.753, 3.898, 18.412], [5.528, 6.265, 16.98], [7.324, 10.469, 22.66], [3.805, 0.714, 18.984], [5.77, 1.171, 17.033], [9.076, 5.18, 20.7], [1.48, 0.898, 16.851], [2.075, 10.429, 20.703], [5.574, 5.181, 20.702], [5.574, 2.456, 20.897], [7.341, 1.146, 19.113], [5.574, 3.927, 22.285], [7.323, 6.592, 21.184], [0.327, 6.329, 19.031], [0.327, 1.153, 19.15], [0.144, 9.146, 18.627], [2.074, 2.455, 20.895], [5.943, 3.778, 16.84], [3.824, 2.78, 22.71], [3.824, 1.34, 21.186], [5.581, 4.925, 18.514], [7.324, 8.028, 22.712], [2.073, 5.18, 20.701], [2.074, 9.176, 22.285], [0.479, 3.87, 18.141], [3.813, 6.409, 19.001], [0.323, 6.591, 21.183], [5.575, 9.177, 22.286], [0.322, 1.34, 21.185], [2.074, 7.707, 20.893], [3.824, 10.47, 22.661], [2.408, 10.192, 14.695], [8.963, 1.25, 17.07], [1.932, 10.472, 18.598], [8.847, 3.818, 16.761], [7.323, 1.341, 21.186], [3.823, 6.592, 21.184], [5.69, 10.418, 18.55], [0.222, 7.167, 12.963], [3.827, 9.611, 12.431], [4.58, 0.578, 14.928], [2.293, 6.147, 12.428], [3.318, 5.066, 13.493], [7.017, 7.2, 11.77], [4.295, 2.771, 16.963], [2.811, 8.48, 14.164], [6.982, 6.827, 14.913], [0.326, 9.048, 15.825], [5.433, 4.793, 14.579], [2.035, 6.29, 16.96], [8.223, 6.295, 13.556]]}, "structure_after_r2SCAN": {"cell_angstrom": [10.5, 10.5, 28.0], "elements": "O Si Si O O O Si O O O O Si O Si Si O Si Si O O O Si Si O O O O O O O O O Si O O O Si Si O O O Si O O O O Si O Si O Si O O O O Si O O Si Si O O Si Si O O Si O Si O O O Hf O O Hf O O Hf O O O Hf Hf Hf O O Hf O O Hf O O Hf O O O Hf O O O O O O Hf Hf O O O O O O O O O O O Hf Hf O O O O O O Hf Hf O O Hf O O Hf Hf Hf O O O O Hf O Hf Hf Hf Li O Sr Li O Li Li Li O O Sr O Li", "tags": "1101111001111010111110111011011110010100000000110000011001111100100100001221221122211221221112221111111221112112122212211121221222112222211112211111111111111", "positions_angstrom": [[1.386, 2.352, 9.588], [1.731, 8.062, 9.419], [0.545, 3.571, 8.888], [0.698, 2.894, 12.044], [-0.034, 4.476, 10.076], [0.21, 1.563, 14.725], [5.099, 2.152, 11.808], [4.433, 6.752, 5.301], [5.133, 9.379, 5.797], [8.641, 9.266, 10.382], [4.853, 5.506, 9.534], [10.362, 4.314, 11.708], [9.018, 7.498, 12.214], [8.955, 9.348, 6.937], [5.379, 9.826, 12.003], [5.259, 4.156, 5.357], [6.064, 8.339, 14.512], [9.343, 7.835, 10.706], [4.48, 8.066, 14.945], [5.105, 1.759, 10.21], [8.791, 4.039, 12.047], [8.358, 6.497, 8.191], [2.338, 9.512, 11.765], [6.824, 5.706, 12.39], [6.206, 3.247, 12.258], [4.256, 7.725, 7.738], [0.386, 7.859, 10.257], [1.743, 8.315, 12.633], [6.817, 6.023, 8.115], [6.132, 8.676, 12.87], [8.666, 6.686, 9.761], [5.783, 0.802, 12.547], [5.9, 0.547, 9.47], [9.848, 2.943, 7.913], [9.446, 10.3, 8.151], [3.652, 2.43, 12.372], [4.066, 5.213, 5.735], [0.8, 1.655, 10.96], [5.896, 3.523, 7.767], [5.955, 1.586, 5.842], [10.474, 4.151, 5.624], [6.244, 3.152, 6.221], [1.408, 8.662, 7.974], [2.59, 8.597, 5.734], [10.284, 9.016, 6.012], [8.441, 7.936, 7.511], [7.24, 4.362, 11.65], [9.836, 1.12, 10.505], [6.064, 0.06, 6.455], [7.864, 3.404, 6.035], [1.165, 8.214, 6.441], [2.559, 4.74, 5.287], [1.379, 4.453, 7.79], [7.466, 0.919, 9.462], [1.578, 0.437, 11.638], [1.242, 4.994, 6.239], [0.971, 6.608, 6.27], [2.511, 6.632, 9.346], [1.119, 10.878, 15.318], [8.886, 0.172, 9.624], [5.692, 9.71, 10.423], [7.074, 4.223, 10.032], [9.262, 3.897, 6.699], [3.867, 6.323, 8.528], [2.651, 9.1, 10.216], [5.434, 0.229, 7.955], [4.122, 8.143, 6.14], [0.591, 5.474, 12.481], [6.134, 4.733, 8.828], [9.126, 5.378, 7.341], [7.634, 10.082, 6.298], [3.843, 5.244, 7.334], [2.504, 3.651, 13.729], [5.653, 8.124, 20.77], [5.651, 10.847, 20.577], [0.132, 2.977, 16.298], [9.152, 8.123, 20.769], [7.404, 5.637, 22.532], [0.58, 8.116, 17.212], [7.497, 4.276, 18.809], [9.155, 10.847, 20.577], [0.402, 3.197, 22.582], [9.152, 4.344, 22.158], [9.187, 5.503, 18.301], [7.435, 2.918, 17.324], [3.901, 5.638, 22.532], [9.15, 2.873, 20.769], [3.905, 7.802, 17.052], [3.901, 8.446, 22.584], [7.402, 3.196, 22.587], [9.217, 0.419, 18.487], [1.094, 4.111, 15.101], [9.204, 7.18, 16.965], [9.154, 9.594, 22.16], [0.403, 8.446, 22.583], [0.403, 10.888, 22.534], [7.715, 9.64, 18.086], [2.163, 5.387, 18.467], [6.622, 9.486, 15.473], [3.836, 3.132, 15.05], [7.386, 6.804, 18.794], [5.265, 9.072, 17.748], [2.503, 9.193, 17.502], [0.401, 5.638, 22.532], [2.153, 4.344, 22.158], [7.25, 8.0, 17.024], [3.816, 4.308, 18.289], [5.608, 6.658, 16.91], [7.402, 10.886, 22.534], [3.886, 1.13, 18.85], [5.869, 1.547, 16.9], [9.154, 5.597, 20.574], [1.564, 1.28, 16.723], [2.153, 10.846, 20.577], [5.653, 5.598, 20.576], [5.653, 2.873, 20.771], [7.43, 1.572, 18.983], [5.653, 4.344, 22.159], [7.402, 7.009, 21.058], [0.411, 6.735, 18.914], [0.402, 1.573, 19.01], [0.22, 9.555, 18.528], [2.153, 2.872, 20.769], [5.987, 4.154, 16.736], [3.902, 3.197, 22.584], [3.902, 1.757, 21.06], [5.649, 5.313, 18.41], [7.403, 8.446, 22.586], [2.151, 5.598, 20.575], [2.152, 9.594, 22.159], [0.558, 4.269, 18.031], [3.882, 6.814, 18.894], [0.401, 7.008, 21.057], [5.653, 9.594, 22.16], [0.401, 1.758, 21.059], [2.152, 8.124, 20.767], [3.902, 10.888, 22.535], [2.484, 10.478, 14.6], [9.037, 1.64, 16.918], [2.014, 10.88, 18.482], [8.928, 4.228, 16.634], [7.401, 1.758, 21.06], [3.902, 7.009, 21.058], [5.781, 10.826, 18.434], [0.215, 7.298, 12.952], [3.834, 9.715, 12.387], [4.655, 0.878, 14.877], [2.281, 6.358, 12.32], [3.349, 5.288, 13.321], [7.05, 7.382, 11.764], [4.364, 3.121, 16.874], [2.867, 8.733, 14.117], [7.061, 7.109, 14.841], [0.354, 9.465, 15.738], [5.389, 5.141, 14.518], [2.115, 6.697, 16.845], [8.24, 6.394, 13.52]]}, "run_times": ["melt and quench of 2 cells with the learned potential PET-MAD, 64 runs (157 atoms): 3,216 to 5,076 s each on 4 vCPUs (AMD EPYC).", "r²SCAN relaxation, 128 runs (157 atoms): 80 to 782 s each on 16 vCPUs (AMD EPYC, Intel Xeon).", "HSE06 single point, 4 runs (157 atoms): 375 to 654 s each on 16 vCPUs (AMD EPYC)."]}